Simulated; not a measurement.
{"formula": "LaPt3Si", "space_group": "I4mm", "property": "orbital make-up of the electronic states", "method": {"name": "r²SCAN, with Löwdin's projections of the states", "program": "our DFT code", "known_error": "In our tests on 61 crystals, our DFT code and VASP agreed within 0.05 eV on a centre and 1 point on a share nine times in ten, but another choice of orbitals often changes a share by 10 to 60% of itself, and typically moves a centre by 0.1 eV, or by 0.3 for an early metal's d and 0.7 for a metal's p."}, "notes": ["Our DFT code projects the states on free atoms' orbitals, made orthogonal by Löwdin's method, and our own script averages over energy, so counts and shares are approximate.", "A shell's centre is the mean energy of the middle 80% of its filled states, over all its element's atoms, and its marks are the means around their 10% and 90% points. Its count includes its share of the bonds, so a formally empty shell has one too.", "Energies are from the Fermi level, and states are counted down to −12 eV, or −17 for La 5d and Si 3p. A shell may have gaps between its marks, so its centre is a mean and needn't be a level. Weight in a distant band can pull a mark far out, and the centre too.", "Densities of states are of both spins, and are converged to about 5%, except beside narrow peaks and in dips. Those at the Fermi level are averaged over about 0.1 eV, so beside a steep edge they take in its tail.", "The rest of the states lies in shells that aren't named, such as most elements' outer s, or in no orbital, as between the atoms. Most metals' empty p shells aren't projected on, so their neighbours' counts and shares take in part of that weight.", "The d shell of La is wide enough to take in part of the neighbours' states, so its weight in the filled states and at the Fermi level can be too high.", "The f shell of La is empty in the free atom, so its count is mixed in from other states, and its weight in the filled states and at the Fermi level depends much on the projection.", "These states are calculated without spin–orbit coupling, which would split Pt 5d."], "values": {"filled_shells": {"La 5d": {"electrons_per_atom": 2.1, "centre_eV": -3.34, "lower_mark_eV": -7.2, "upper_mark_eV": -0.3}, "La 4f": {"electrons_per_atom": 0.2, "centre_eV": -2.58, "lower_mark_eV": -5.3, "upper_mark_eV": -0.4}, "Pt 5d": {"electrons_per_atom": 9.0, "centre_eV": -3.81, "lower_mark_eV": -5.8, "upper_mark_eV": -1.9}, "Si 3p": {"electrons_per_atom": 2.7, "centre_eV": -4.65, "lower_mark_eV": -6.9, "upper_mark_eV": -1.0}}, "states_at_the_fermi_level_per_eV_per_atom": 0.55, "mean_states_per_eV_per_atom_in_ranges_from_the_fermi_level": {"−1.5 to 0 eV": 0.35, "−0.3 to 0 eV": 0.53, "0 to 0.3 eV": 0.56, "0 to 1.5 eV": 0.52}, "shares_at_the_fermi_level_percent": {"Pt 5d": 30, "La 5d": 24, "Si 3p": 16, "La 4f": 4, "the rest": 25}, "states_at_the_fermi_level_per_eV_per_atom_of_its_element": {"La 5d": 0.67, "La 4f": 0.1, "Pt 5d": 0.28, "Si 3p": 0.45}}, "structure": {"cell": {"a": 4.119, "c": 10.981}, "sites": [["La", "2a", 0, 0, 0], ["Pt", "2a", 0, 0, 0.4215], ["Pt", "4b", 0, 0.5, 0.2456], ["Si", "2a", 0, 0, 0.633]], "relaxed_in": "r²SCAN", "starting_structure": "a calculated one from the Alexandria database"}, "ground_state": {"method": "r²SCAN", "program": "our DFT code", "energy_above_hull_meV_per_atom": 15, "magnetic_order": "none"}, "notes_on_the_results": {"notes": ["Within 1.5 eV of the Fermi level the density of states, per eV and atom and averaged over about 0.1 eV, is highest (0.65) at the lower end of that range. Within 1.5 eV of the Fermi level it is lowest (0.14) at −0.55 eV.", "The remaining notes are on the crystal's structure and ground state.", "The crystal lies 15 meV per atom above another structure of this formula, one from the Materials Project in space group P4mm."]}, "run_times": {"this_property": ["Our DFT code, r²SCAN single point with density of states (5 atoms, 9×9×9 k-mesh, 17×17×17 k-mesh for the density of states): 61 s on 4 vCPUs (AMD EPYC)."]}}